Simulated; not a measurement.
{"formula": "YFe6As4", "space_group": "P-6m2", "property": "relaxed structure and formation energy", "method": {"name": "r²SCAN", "program": "dft", "known_error": "On magnetic metals in our tests, it missed measured formation enthalpies by 0.08 eV per atom and volumes by 2% on average. Its competing phases and elements may have used any of our builds. Put on one zero, their energies agreed within 0.13 meV per atom in nine of ten, but about one magnetic run in fifty ended in another state."}, "notes": ["A learned potential took the relaxation's first steps, and DFT finished it. No distortion of lower symmetry was looked for, except any that an order of spins or orbitals brings, so the crystal may be unstable against one.", "The hull is built from a list of measured and predicted phases of these elements, in the same method. Most of those were relaxed by a learned potential and then loosely by DFT, which in a few left the potential's cell as it was.", "In our tests the cohesive energies of 22 transition metals missed by 0.4 eV per atom on average, and a compound carries its elements' errors in proportion.", "The states at the Fermi level are averaged over about 0.1 eV.", "A label such as Fe1 counts that element's sites, in the structure's order.", "Our list of phases has no other structure of this formula, so none was compared.", "r²SCAN puts the magnetic metals Cr, Fe and Co too low in energy beside many of their compounds, so one that has been made can seem unstable, most of all where that element is among its competing phases. In our tests, the formation energies of CoSb, Co₂P, Zr₂Co, HfCo₂, FeGe, FeSi and Cr₃Si lay about 0.1 to 0.2 eV per atom above measured ones, but those of Pt's alloys with Cr or Fe (CrPt₃, FePt, FePt₃ and Fe₃Pt) lay about as far below.", "r²SCAN can give a metal moments that are too large, or that the real one lacks, and can choose the wrong order."], "caution": "Some of these results are doubtful; see the notes after them.", "values": {"formation_energy_eV_per_atom": -0.264, "energy_above_hull_meV_per_atom": 128, "cohesive_energy_eV_per_atom": 4.23, "band_gap_eV": 0.0, "states_at_fermi_level_per_eV_per_atom": 0.66, "unenhanced_sommerfeld_coefficient_mJ_per_K2_per_mol_of_atoms": 1.55, "density_g_per_cm3": 7.36, "volume_Å3_per_atom": 14.84, "magnetic_order": "antiferromagnetic", "kind_of_order_is_decided_in_this_method": true, "net_moment_μB_per_formula_unit": 0.0, "dimensions_of_bonding": 3, "is_polar": false, "nearest_neighbours_Å": {"Fe–As": 2.39, "Fe–Fe": 2.5, "Y–As": 2.91}, "neighbours": {"Y": "6 As at 2.91 Å and 6 Fe at 3.20 Å [YAs₆ trigonal prism]", "Fe1": "6 Fe (2 at 2.50 and 4 at 2.97 Å) and 5 As (4 at 2.56 and 1 at 2.60 Å)", "Fe2": "4 As (2 at 2.39 and 2 at 2.43 Å), 6 Fe (2 at 2.57 and 4 at 2.97 Å) and 2 Y at 3.20 Å [FeAs₄ tetrahedron, angles 105 to 112°]", "As1": "9 Fe (6 at 2.43 and 3 at 2.60 Å)", "As2": "6 Fe (2 at 2.39 and 4 at 2.56 Å) and 2 Y at 2.91 Å"}, "shortest_distances_of_other_pairs_Å": {"Y–Y": 3.85}, "lowest_mixture_of_other_formulas": [{"formula": "FeAs", "space_group": "Pnma", "share_of_atoms": 0.503, "formation_energy_eV_per_atom": -0.105, "structure_is_from": "the Materials Project"}, {"formula": "Fe14As", "space_group": "P-1", "share_of_atoms": 0.315, "formation_energy_eV_per_atom": -0.029, "structure_is_from": "our own calculations"}, {"formula": "YAs", "space_group": "Fm-3m", "share_of_atoms": 0.182, "formation_energy_eV_per_atom": -1.816, "structure_is_from": "the Materials Project"}], "energy_above_that_mixture_meV_per_atom": 128}, "structure": {"cell": {"a": 6.997, "c": 3.851}, "sites": [["Y", "1a", 0, 0, 0], ["Fe", "3j", 0.5478, 0.4522, 0], ["Fe", "3k", 0.2107, 0.7893, 0.5], ["As", "1c", "1/3", "2/3", 0], ["As", "3k", 0.8197, 0.1803, 0.5]], "relaxed_in": "r²SCAN", "before_relaxation": {"source": "a calculated one from the Alexandria database", "space_group": "P-6m2", "cell": {"a": 6.828, "c": 3.715}, "sites": [["Y", "1a", 0, 0, 0], ["Fe", "3j", 0.5392, 0.4608, 0], ["Fe", "3k", 0.2062, 0.7938, 0.5], ["As", "1c", "1/3", "2/3", 0], ["As", "3k", 0.8128, 0.1872, 0.5]]}}, "notes_on_the_results": {"notes": ["Through its 6 As, Y shares faces with 2 Y, edges with 12 Fe, and corners with 12 Fe. Through its 5 As, Fe1 shares edges with 2 Y and 8 Fe, and corners with 4 Y and 12 Fe (Fe–As–Fe 120 to 128°). Through its 4 As, Fe2 shares edges with 2 Y and 6 Fe, and corners with 14 Fe (Fe–As–Fe 105 to 144°).", "The formation energy is relative to hcp Y (ferromagnetic in r²SCAN, unlike the real metal; the moments lower that metal by about 40 meV per Y atom), ferromagnetic bcc Fe and black As (not its usual form).", "A non-collinear magnetic order, of which none was calculated, is likely to be lower.", "In its magnetic order, a distortion strains the crystal by up to 0.5% and shifts atoms by up to 0.03 Å, which is averaged out in the structure that is given."]}, "run_times": {"relaxation_and_ground_state": ["The learned potential PET-OMat, first guess at the structure, which DFT may not use (11 atoms): 11 s on 4 vCPUs (AMD EPYC).", "r²SCAN single point, 7 runs (11 atoms): from 21 s (360 k-points, light settings) to 62 s (432 k-points, spin-polarised, light settings) on 4 vCPUs (Intel Xeon), summing to 5.0 min.", "r²SCAN single point, 28 runs (spin-polarised): from 10 s (11 atoms, 637 k-points) to 96 s (22 atoms, 198 k-points, light settings) on 16 vCPUs, summing to 17 min.", "r²SCAN relaxation, 11 runs (spin-polarised): from 35 s (11 atoms, 270 k-points, 7 steps) to 3.7 min (22 atoms, 135 k-points, 9 steps) on 16 vCPUs, summing to 18 min.", "r²SCAN single point with band energies (22 atoms, 256 k-points, bands at 226 k-points, spin-polarised): 1.9 min on 16 vCPUs (AMD EPYC).", "Together these used 10 vCPU-hours."]}}